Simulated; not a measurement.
{"formula": "C14H26MnO20S2", "space_group": "P-1", "property": "refractive index and optical absorption", "method": {"name": "r²SCAN+U+rVV10 by independent particles, moved to HSE06's gap, without excitons, local fields, phonons or spin–orbit coupling", "program": "dft", "known_error": "We have no test on magnets, and in our tests on 54 other crystals with direct gaps over 1.2 eV, it missed the refractive index measured below the gap by 3% on average."}, "notes": ["In a magnet one shift for all transitions is crude, and those within an ion's own shell, which colour many such crystals, are missing.", "The onsets share the error of HSE06's gap. In our tests on eight chalcogenides of divalent manganese, HSE06 missed the measured gap by 0.3 eV on average, and was about 1 eV too narrow in the one oxide.", "Coordinates of k are in the reciprocal axes of the conventional cell.", "The remaining notes are on the crystal's structure and ground state.", "In our tests on oxides of divalent Mn or Ni, the gap in r²SCAN with a U was mostly too narrow, by up to 1.8 eV.", "r²SCAN+U+rVV10 can choose the wrong magnetic order, or give one to a crystal that really has none."], "caution": "The crystal's structure or ground state is in some doubt; see the notes after the results.", "structure": {"cell": {"a": 6.901, "b": 6.966, "c": 13.748, "alpha": 92.46, "beta": 90.05, "gamma": 118.7}, "sites": [["Mn", "1a", 0, 0, 0], ["H", "2i", 0.0919, 0.7295, 0.3486], ["H", "2i", 0.1141, 0.1427, 0.8135], ["H", "2i", 0.0917, 0.2101, 0.3864], ["H", "2i", 0.1301, 0.9234, 0.82], ["H", "2i", 0.14, 0.6594, 0.5805], ["H", "2i", 0.2108, 0.4566, 0.0737], ["H", "2i", 0.1988, 0.4399, 0.9614], ["H", "2i", 0.2972, 0.1703, 0.6163], ["H", "2i", 0.3122, 0.8959, 0.0875], ["H", "2i", 0.336, 0.3237, 0.2447], ["H", "2i", 0.3639, 0.722, 0.2087], ["H", "2i", 0.424, 0.151, 0.0872], ["H", "2i", 0.4608, 0.2226, 0.8692], ["C", "2i", 0.2603, 0.2405, 0.3929], ["C", "2i", 0.3074, 0.6875, 0.5885], ["C", "2i", 0.3394, 0.219, 0.4834], ["C", "2i", 0.3536, 0.7585, 0.4128], ["C", "2i", 0.386, 0.6622, 0.6768], ["C", "2i", 0.397, 0.3019, 0.3138], ["C", "2i", 0.4415, 0.7448, 0.5076], ["O", "2i", 0.0593, 0.3253, 0.7526], ["O", "2i", 0.0623, 0.673, 0.7672], ["O", "2i", 0.1417, 0.3514, 0.0182], ["O", "2i", 0.1599, 0.0608, 0.8558], ["O", "2i", 0.1507, 0.7268, 0.4146], ["O", "2i", 0.207, 0.166, 0.5593], ["O", "2i", 0.294, 0.0177, 0.0636], ["O", "2i", 0.3282, 0.6102, 0.8625], ["O", "2i", 0.379, 0.7107, 0.1384], ["O", "2i", 0.4618, 0.795, 0.3374], ["S", "2i", 0.1982, 0.5651, 0.7721]], "relaxed_in": "r²SCAN+U+rVV10 (U = 1.7 eV on Mn)", "starting_structure": "a measured one from the Crystallography Open Database"}, "values": {"refractive_index_at_long_wavelengths": 1.66, "electronic_permittivity": 2.75, "refractive_index_at_589_nm": 1.69, "refractive_index_at_589_nm_by_polarisation": {"at 23° from b": 1.52, "at 11° from a": 1.74, "at 14° from c": 1.8}, "birefringence_at_long_wavelengths": 0.251, "birefringence_at_589_nm": 0.284, "abbe_number": 28, "onset_of_direct_absorption_at_1_per_μm_eV": 4.16, "onset_above_band_gap_eV": 0.53, "onset_of_direct_absorption_at_10_per_μm_eV": 4.49, "direct_absorption_at_589_nm_per_μm": 0, "efficiency_of_an_ideal_solar_cell_0.5_μm_thick_by_direct_absorption_percent": 0.0}, "ground_state": {"method": "r²SCAN+U+rVV10", "program": "dft", "energy_above_hull_meV_per_atom": 102, "magnetic_order": "ferromagnetic", "kind_of_order_is_decided_in_this_method": false}, "notes_on_the_results": {"notes": ["Every transition is moved up by 1.14 eV, which makes the least direct gap 3.67 eV, as in HSE06. The band gap in HSE06 is 3.63 eV, and without phonons nothing is absorbed between the two.", "The transition across r²SCAN+U+rVV10's least direct gap, at the zone-boundary point k = (0.5, −0.5, 0.5), is forbidden or nearly so: its Kane energy 2|p|²/m is under 0.01 eV. The first transition at that point whose mean Kane energy is 1 eV or more lies 0.81 eV higher.", "Direct absorption that is under 1 per μm, but can still matter in a thick piece, begins at the least direct gap of 3.67 eV.", "Some polarisation reaches 1 per μm at 4.15 eV, and each has done so by 5.07 eV. But they don't all reach it at once until 5.54 eV.", "Up to 11 eV, the mean ε₂, smoothed by 0.1 eV, has 5 peaks, of which the lowest in energy and the most prominent are 1.0 at 4.8 eV, 2.8 at 5.4 eV, 2.8 at 6.0 eV and 2.3 at 6.7 eV.", "The remaining notes are on the crystal's structure and ground state.", "Its volume ends 5% smaller than in the measured structure from which it began. The calculation leaves out thermal and zero-point expansion.", "The magnetic order is undecided, since the lowest states are too close to rank with confidence."]}, "run_times": {"this_property": ["HSE06 single point with band energies (63 atoms, 18 k-points, bands at 7 k-points, spin-polarised): 3.9 min on 32 vCPUs (Intel Xeon).", "r²SCAN+U+rVV10 single point with independent-particle optics (63 atoms, 96 k-points, 24-point k-mesh for the optics, 267 bands, k·p interpolation between the k-points, spin-polarised): 3.9 min on 16 vCPUs (Intel Xeon).", "r²SCAN+U+rVV10 single point with independent-particle optics (63 atoms, 96 k-points, 1 k-point for the optics, 92 empty bands, spin-polarised): 6.6 min on 16 vCPUs (Intel Xeon).", "Together these used 4.9 vCPU-hours."]}}